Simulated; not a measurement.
{"formula": "ZrCrP", "space_group": "Pnma", "property": "surface energy and work function", "of": {"face": "(0 0 1)", "termination": "Zr, with P at 0.31 Å beneath it as cut"}, "method": {"name": "r²SCAN on a slab", "program": "dft", "known_error": "In our r²SCAN tests on four faces of Fe and Ni, work functions were 0.25 to 1.0 eV too low, and Fe's mean surface energy matched measurement; other magnets' are untested."}, "notes": ["The slab was started in the crystal's magnetic order, and no other was tried at the face.", "The surface stress is rough: in our test on one face of a metal, it went from 0.8 to 1.9 N/m with the mesh and the thickness.", "The moments are sizes, for each element's outermost atoms, however deep those lie. Each is within a sphere whose radius is about 0.4 of its atom's shortest bond, so a change in that bond at the face changes the value by that alone.", "The cut breaks 24.9 Zr–Cr (2.98 to 3.02 Å), 16.6 Zr–P (2.73 Å), 8.3 Cr–P (2.51 Å) and 8.3 Zr–Zr (3.43 Å) bonds per nm², for the two new faces together.", "The slab is bare and stoichiometric. A learned potential (PET-OMat) chose its cut and starting positions, from which r²SCAN relaxed it. A reconstruction may have been missed, and no other thickness was tried.", "The remaining notes are on the crystal's structure and ground state.", "r²SCAN puts the magnetic metals Cr, Fe and Co too low in energy beside many of their compounds, so one that has been made can seem unstable, most of all where that element is among its competing phases.", "r²SCAN can give a metal moments that are too large, or that the real one lacks, and can choose the wrong order.", "r²SCAN's large moments on Cr made several metals' volumes over 5% too large in our tests."], "values": {"surface_energy_J_per_m2": 2.15, "work_function_eV": 3.38, "tensile_surface_stress_averaged_over_directions_N_per_m": 1.0, "outer_atoms_move_out_from_slab_middle_A": {"Zr": -0.11}, "moment_within_spheres_of_topmost_atoms_μB": {"Cr": 3.14}, "their_moment_within_spheres_in_the_crystal_μB": {"Cr": 2.6}}, "structure": {"cell": {"a": 6.449, "b": 3.738, "c": 7.659}, "sites": [["Zr", "4c", 0.0275, 0.25, 0.1735], ["Cr", "4c", 0.137, 0.25, 0.5571], ["P", "4c", 0.2674, 0.25, 0.8666]], "relaxed_in": "r²SCAN", "starting_structure": "a calculated one from the Materials Project", "slab": {"atoms": 24, "thickness_A": 15.3, "surface_cell": {"a": 3.74, "b": 6.45, "gamma": 90.0}}}, "ground_state": {"method": "r²SCAN", "program": "dft", "energy_above_hull_meV_per_atom": 21, "magnetic_order": "antiferromagnetic"}, "run_times": {"this_property": ["The learned potential PET-OMat, first guess at the structure, which DFT may not use (12 atoms): 11 s on 4 vCPUs (AMD EPYC).", "The learned potential PET-OMat, screening and relaxations of candidate slabs, 3 runs (at most 96 atoms): from 38 s (1 face) to 2.4 min (13 faces) on 16 vCPUs, summing to 4.1 min.", "r²SCAN relaxation in a fixed cell, 3 runs (spin-polarised, cell with vacuum): from 2.2 min (24 atoms, 50 k-points, 5 steps) to 5.0 min (60 atoms, 20 k-points, 6 steps) on 16 vCPUs, summing to 9.9 min.", "r²SCAN single point, 6 runs (spin-polarised): from 55 s (12 atoms, 1,215 k-points) to 5.4 min (60 atoms, 48 k-points, cell with vacuum) on 16 vCPUs (AMD EPYC), summing to 14 min.", "Together these used 7.3 vCPU-hours.", "These runs were for 3 cuts of its faces together."]}}